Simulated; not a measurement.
{"formula": "Y2Pt6ZnB", "space_group": "R-3m", "property": "electric field gradients and quadrupole couplings", "method": {"name": "r²SCAN", "program": "dft", "known_error": "These runs use's own PAW data, which differ from the ground state's."}, "notes": ["The gradients are for atoms at rest. Vzz is the tensor's principal value of largest size. A coupling is the size of eQVzz/h, for the isotope's tabulated quadrupole moment Q (Stone, IAEA, INDC(NDS)-0833, 2021).", "Spin–orbit coupling is left out, which can move the gradients at and beside Pt. In our tests it moved some heavy elements' by next to nothing, and Bi's in Bi₂Se₃ by over half.", "We haven't compared a gradient at Pt with measurement, so the known error doesn't cover it."], "caution": "Some of these results are doubtful; see the notes after them.", "values": {"sites": {"Y": {"Vzz_1e21_V_per_m2": 4.18, "asymmetry": 0.0}, "Pt": {"Vzz_1e21_V_per_m2": -26.6, "asymmetry": 0.04, "Vzz_axis": "at 28° to its shortest bond (to B)"}, "Zn": {"Vzz_1e21_V_per_m2": -9.67, "asymmetry": 0.0, "isotope": "67Zn", "quadrupole_coupling_size_MHz": 28.5, "highest_NQR_line_MHz": 8.56}, "B": {"Vzz_1e21_V_per_m2": -0.32, "asymmetry": 0.0, "isotope": "11B", "quadrupole_coupling_size_MHz": 0.31, "highest_NQR_line_MHz": 0.155}}}, "structure": {"cell": {"a": 5.568, "c": 19.557}, "sites": [["Y", "6c", 0, 0, 0.2904], ["Pt", "18h", 0.1625, 0.8375, 0.1007], ["Zn", "3a", 0, 0, 0], ["B", "3b", 0, 0, 0.5]], "relaxed_in": "r²SCAN", "starting_structure": "a calculated one from the Alexandria database"}, "ground_state": {"method": "r²SCAN", "program": "dft", "energy_above_hull_meV_per_atom": 53, "magnetic_order": "none"}, "notes_on_the_results": {"notes": ["Among the atoms of Pt, Vzz lies along 3 different directions.", "By Löwdin's projections in the DFT code, Pt's d orbitals hold 9.01 electrons, and dxy + dx²−y² − (dxz + dyz)/2 − dz² is +0.19, with z along the axis of Vzz. These counts move charge from anions to cations, so they compare only between sites with like neighbours, and to about 0.03 electron. A positive imbalance makes Vzz more positive, but uneven p orbitals, which aren't counted, often outweigh it.", "The gradient at Pt is what is left of large parts that cancel.", "At Y, Zn and B, a coarser mesh of k-points may change the gradient by up to a quarter, or by 0.04 × 10²¹ V/m² where it is small."]}, "run_times": {"this_property": ["r²SCAN single point with electric field gradients (10 atoms, 2,560 k-points): 3.5 min on 4 vCPUs (Intel Xeon).", "r²SCAN single point with electric field gradients on a coarser k-mesh as a check (10 atoms, 1,372 k-points): 43 s on 4 vCPUs (Intel Xeon).", "r²SCAN single point (10 atoms, 675 k-points): 27 s on 4 vCPUs (AMD EPYC).", "Together these used 19 vCPU-minutes."]}}